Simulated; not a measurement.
{"material": "amorphous Si₅₆Sr₃₅P₉ oxide", "family": "silicate glasses and oxynitrides", "design": {"base": "Si", "second": "P", "second_percent": 9, "third": "Sr", "third_percent": 35, "fourth": null, "fourth_percent": 0, "nitrogen": 0}, "nominal_atomic_percent": {"O": 62.89, "P": 3.34, "Si": 20.78, "Sr": 12.99}, "method": "The learned potential PET-MAD-S 1.6 cooled 6 melts of about 100 atoms (starting temperature 3800 to 4200 K) at 84 to 93 K/ps, with its pressure corrected to DFT's, to 45% of their starting temperature, and then to 300 K in a few ps. r²SCAN+rVV10 then relaxed each glass's atoms and volume at 0 K. Springs kept the hot anions from pairing. So fast a quench leaves more disorder than a real glass has, and the composition may really crystallise or unmix. VASP then calculated the cells in r²SCAN+rVV10 at one k-point, without spin. A cell counts as relaxed if no force is over 0.15 eV/Å. A learned potential proposes how the ions follow a strain or a field, and directions in which it slides are pinned. That can leave one cell's modulus a fifth too high. The moduli are Voigt's averages, an upper bound. Neighbours are counted within 1.32 times the cation's usual distance to its three nearest anions, and their means are over the cations. The mean bond length averages each kind of bond's median. The formation energy is from the elements' crystals and molecules, whose runs had their own cutoff and k-meshes, with no correction. The electrons' responses are plain r²SCAN's. The spectrum is of independent electrons on a finer mesh, with the empty bands raised by HSE06's shift. Tauc's line is fitted where α is 30,000 to 200,000 per cm, and no gap is given where it ends well below the cells' lowest transitions. The index is at 633 nm, from ε∞ in a finite field, with that spectrum's dispersion.", "check_against_measurements": {"summary": "Against measurements on dense films and bulk glasses of oxides and oxynitrides, this method's mean error, and its root-mean-square error in a change, were: density 1% low and 5% (45 cases); Young's modulus 18% low and 21% (29 cases); index 1% high and 3% (34 cases); dielectric constant κ 3% low and 37% (76 cases); Tauc gap 13% low and 23% (31 cases, and 1 with no value). Over amorphous materials of all sorts, they were 1% high and 2% for 50 bond lengths, and 1% high and 13% for 53 coordination numbers. No formation energy or thermal conductivity was compared.", "properties": {"density": {"bar": "met", "least_change_taken_as_resolved": "12%"}, "Young's modulus": {"bar": "missed, with an error in a change of 21% (23% among films), against a bar of 11% and 64% for predicting no change", "least_change_taken_as_resolved": "26%"}, "refractive index": {"bar": "missed, with an error in a change of 4.1% among films, against a bar of 3.5% and 19% for predicting no change", "least_change_taken_as_resolved": "7%"}, "dielectric constant κ": {"bar": "missed, with an error in a change of 37% (45% among films), against a bar of 15% and 90% for predicting no change", "least_change_taken_as_resolved": "45%"}, "Tauc gap": {"bar": "missed, with an error in a change of 23%, against a bar of 9% and 39% for predicting no change", "least_change_taken_as_resolved": "26%"}, "mean bond length": {"bar": "missed, with an error in a change of 2.7% among films, against a bar of 2% and 22% for predicting no change", "least_change_taken_as_resolved": "4%"}, "mean coordination number": {"bar": "missed, with an error in a change of 13% (15% among films), against a bar of 10% and 69% for predicting no change", "least_change_taken_as_resolved": "17%"}}}, "density_g_per_cm3": {"mean": 3.228, "standard_error": 0.036, "cells": 6}, "youngs_modulus_gpa": {"mean": 58.726, "standard_error": 2.665, "cells": 6}, "refractive_index": {"mean": 1.586, "standard_error": 0.008, "cells": 4}, "static_dielectric_constant": {"mean": 7.397, "standard_error": 0.37, "cells": 4}, "tauc_gap_ev": {"mean": 6.381, "standard_error": 0.065, "cells": 4}, "mean_coordination": {"mean": 4.977, "standard_error": 0.011, "cells": 6}, "mean_bond_length_angstrom": {"mean": 2.074, "standard_error": 0.005, "cells": 6}, "formation_energy_ev_per_atom": {"mean": -3.085, "standard_error": 0.014, "cells": 6}, "reuss_lower_bound_on_youngs_modulus_gpa": 48.411, "neighbours": {"O": {"P": {"number": 0.213, "median_distance_angstrom": 1.526}, "Si": {"number": 1.327, "median_distance_angstrom": 1.631}, "Sr": {"number": 1.399, "median_distance_angstrom": 2.577}}, "P": {"O": {"number": 4.0, "median_distance_angstrom": 1.526}}, "Si": {"O": {"number": 4.024, "median_distance_angstrom": 1.631}}, "Sr": {"O": {"number": 6.744, "median_distance_angstrom": 2.577}}}, "spectrum": {"note": "Near and below the gap it includes the defect states that so fast a quench leaves.", "photon_energy_ev": [5.4, 5.9, 6.4, 6.9, 7.4, 7.9, 8.4, 8.9, 9.4], "epsilon_2": [0.0, 0.007, 0.039, 0.094, 0.221, 0.401, 0.683, 1.07, 1.51]}, "notes_on_the_results": {"remarks": ["HSE06's highest filled and lowest empty levels at Γ, which may be a defect's, lie 5.80, 5.94, 5.50, 5.68 eV apart in the cells. It puts the six levels on each side of the gap 1.13 eV further apart, on average, than r²SCAN does.", "Tauc's line is fitted to the cells' mean r²SCAN spectrum of independent electrons, raised by that much, where α is 30,000 to 200,000 cm⁻¹. α first reaches 10,000 cm⁻¹ at 6.60 eV and 100,000 cm⁻¹ at 8.05 eV.", "The cells' own indices are 1.566, 1.606, 1.584, 1.587, and those cells' mean density is 3.203 g/cm³."]}, "run_times": ["melt and quench on the learned potential PET-MAD-S 1.6 (with VASP's single points, to correct its pressure), 6 runs (96 to 103 atoms): 4,514 to 7,765 s each on 4 vCPUs (AMD EPYC, Intel Xeon).", "r²SCAN+rVV10 relaxation in VASP, 6 runs (96 to 103 atoms): 545 to 1,300 s each on 16 vCPUs (AMD EPYC, Intel Xeon).", "r²SCAN response to a field in VASP, 4 runs (96 to 103 atoms): 1,524 to 2,954 s each on 16 vCPUs (AMD EPYC).", "r²SCAN+rVV10 force constants in VASP, 4 runs (96 to 103 atoms): 515 to 1,137 s each on 16 vCPUs (AMD EPYC, Intel Xeon).", "r²SCAN+rVV10 elastic constants in VASP, 6 runs (96 to 103 atoms): 571 to 1,494 s each on 16 vCPUs (AMD EPYC, Intel Xeon).", "HSE06 levels in VASP, 4 runs (96 to 103 atoms): 217 to 241 s each on 16 vCPUs (AMD EPYC, Intel Xeon).", "r²SCAN optical spectrum in VASP, 4 runs (96 to 103 atoms): 470 to 1,238 s each on 16 vCPUs (AMD EPYC, Intel Xeon)."]}